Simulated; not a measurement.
{"formula": "GdAu", "space_group": "Pm-3m", "property": "relaxed structure and formation energy", "method": {"name": "r²SCAN", "program": "our DFT code", "known_error": "On alloys and other crystals with few anions or none in our tests, it missed measured formation enthalpies by 0.05 eV per atom and volumes by 1.5% on average. Its competing phases and elements may have used any of our builds. Put on one zero, their energies agreed within 0.13 meV per atom in nine of ten, but about one magnetic run in fifty ended in another state."}, "notes": ["A learned potential took the relaxation's first steps, and DFT finished it. No distortion of lower symmetry was looked for, except any that an order of spins or orbitals brings, so the crystal may be unstable against one.", "The values with spin–orbit coupling rest on a further run, with no atom moved and the spins started along c. All the others leave it out. In our tests on six compounds, our DFT code and VASP differed by 0.01 eV per atom on average in the coupling's effect on the formation energy.", "The hull is built from a list of measured and predicted phases of these elements, in the same method. Most of those were relaxed by a learned potential and then loosely by DFT, which in a few left the potential's cell as it was.", "In our tests the cohesive energies of 22 transition metals missed by 0.4 eV per atom on average, and a compound carries its elements' errors in proportion.", "The states at the Fermi level are averaged over about 0.1 eV.", "The formation energy is relative to ferromagnetic hcp Gd and fcc Au.", "A real form can lie above another if it is made at high pressure or temperature. DFT can also misrank two forms, as r²SCAN puts rutile above anatase, and hcp Co above bcc.", "r²SCAN can choose the wrong magnetic order in a metal."], "caution": "Some of these results are doubtful; see the notes after them.", "values": {"formation_energy_eV_per_atom": -0.844, "energy_above_hull_meV_per_atom": 38, "cohesive_energy_eV_per_atom": 4.57, "band_gap_eV": 0.0, "states_at_fermi_level_per_eV_per_atom": 0.53, "unenhanced_sommerfeld_coefficient_mJ_per_K2_per_mol_of_atoms": 1.25, "density_g_per_cm3": 12.4, "volume_Å3_per_atom": 23.71, "magnetic_order": "antiferromagnetic", "kind_of_order_is_decided_in_this_method": true, "net_moment_μB_per_formula_unit": 0.0, "formation_energy_with_spin_orbit_eV_per_atom": -0.865, "band_gap_with_spin_orbit_eV": 0.0, "states_at_fermi_level_with_spin_orbit_per_eV_per_atom": 0.51, "dimensions_of_bonding": 3, "is_polar": false, "nearest_neighbours_Å": {"Gd–Au": 3.13}, "neighbours": {"Gd": "8 Au at 3.13 Å and 6 Gd at 3.62 Å", "Au": "8 Gd at 3.13 Å and 6 Au at 3.62 Å"}, "lowest_mixture_of_other_formulas": [{"formula": "Gd3Au4", "space_group": "R-3", "share_of_atoms": 0.583, "formation_energy_eV_per_atom": -0.867, "structure_is_by_analogy": true}, {"formula": "Gd3Au2", "space_group": "P4/mbm", "share_of_atoms": 0.417, "formation_energy_eV_per_atom": -0.71, "structure_is_by_analogy": true}], "energy_above_that_mixture_meV_per_atom": -43}, "measured": ["Measured at an unlisted temperature: a = 3.601 Å (Gschneidner, Acta Crystallographica, 1965; COD 2310076). The relaxed volume is 1.6% larger.", "The measured magnetic order is antiferromagnetic (quoted by Biswas et al., arXiv:2410.22504, 2024).", "The measured melting point is 1858 K (assessed by the Alloy Phase Diagram Program).", "A real order can be non-collinear, or repeat over a longer distance than any of the few arrangements that are calculated.", "Measured: volume 23.19 Å³/atom (diffraction).", "Measured: volume 23.35 Å³/atom (diffraction)."], "structure": {"cell": {"a": 3.62}, "sites": [["Gd", "1a", 0, 0, 0], ["Au", "1b", 0.5, 0.5, 0.5]], "relaxed_in": "r²SCAN", "before_relaxation": {"source": "a measured one from the Crystallography Open Database", "space_group": "Pm-3m", "cell": {"a": 3.601}, "sites": [["Gd", "1a", 0, 0, 0], ["Au", "1b", 0.5, 0.5, 0.5]]}}, "notes_on_the_results": {"notes": ["The crystal lies 38 meV per atom above another structure of this formula, one built by analogy with a form of TbAu, in space group Cmcm. That structure has a formation energy of −0.883 eV per atom and 24.5 Å³ per atom, and is listed with 4 atoms in its primitive cell. On its own mesh of k-points, that structure's gap is zero in r²SCAN.", "The relaxed crystal is itself among the listed phases, one from the Materials Project, and the Materials Project or the COD lists a sample in its space group.", "In its magnetic order, a distortion strains the crystal by up to 0.9%, which is averaged out in the structure that is given."]}, "run_times": {"relaxation_and_ground_state": ["Our DFT code, r²SCAN single point, 7 runs (spin-polarised): from 6 s (2 atoms, 256 k-points) to 17 s (4 atoms, 1,024 k-points, light settings) on 4 vCPUs (AMD EPYC), summing to 77 s.", "Our DFT code, r²SCAN relaxation, 3 runs (spin-polarised, 4 steps): from 11 s (2 atoms, 2,048 k-points) to 19 s (4 atoms, 384 k-points) on 4 vCPUs (AMD EPYC), summing to 48 s.", "Our DFT code, r²SCAN relaxation (4 atoms, 2,106 k-points, spin-polarised, 4 steps): 18 s on 16 vCPUs (AMD EPYC).", "Our DFT code, r²SCAN single point with band energies (4 atoms, 2,106 k-points, bands at 228 k-points, spin-polarised): 13 s on 16 vCPUs (AMD EPYC).", "Our DFT code, r²SCAN single point with density of states (4 atoms, 1,458 k-points, spin-polarised): 25 s on 4 vCPUs (AMD EPYC).", "Our DFT code, r²SCAN+SOC single point with density of states (4 atoms, 1,458 k-points): 36 s on 16 vCPUs (AMD EPYC).", "Together these used 28 vCPU-minutes."]}}